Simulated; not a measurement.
{"formula": "Ca3Mg3Zn", "space_group": "P2_1/m", "property": "orbital make-up of the electronic states", "method": {"name": "r²SCAN, with Löwdin's projections of the states", "program": "our DFT code", "known_error": "In our tests on 61 crystals, our DFT code and VASP agreed within 0.05 eV on a centre and 1 point on a share nine times in ten, but another choice of orbitals often changes a share by 10 to 60% of itself, and typically moves a centre by 0.1 eV, or by 0.3 for an early metal's d and 0.7 for a metal's p."}, "notes": ["Our DFT code projects the states on free atoms' orbitals, made orthogonal by Löwdin's method, and our own script averages over energy, so counts and shares are approximate.", "A shell's centre is the mean energy of the middle 80% of its filled states, over all its element's atoms, and its marks are the means around their 10% and 90% points. Its count includes its share of the bonds, so a formally empty shell has one too.", "In our tests against measurement (in arXiv:1505.05245 and arXiv:2007.11150), r²SCAN put the d states of Zn and Cd 1.6 to 3.2 eV too high.", "Energies are from the Fermi level, and states are counted down to −17 eV. A shell may have gaps between its marks, so its centre is a mean and needn't be a level. Weight in a distant band can pull a mark far out, and the centre too.", "Densities of states are of both spins, and are converged to about 5%, except beside narrow peaks and in dips. Those at the Fermi level are averaged over about 0.1 eV, so beside a steep edge they take in its tail.", "The empty d shell of Ca is projected on for the shares, and not for the counts.", "The d shell of Ca is wide enough to take in part of the neighbours' states, so its weight at the Fermi level can be too high."], "caution": "Some of these results are doubtful; see the notes after them.", "structure": {"cell": {"a": 8.359, "b": 4.974, "c": 10.396, "beta": 110.96}, "sites": [["Ca", "2e", 0.0335, 0.25, 0.1782], ["Ca", "2e", 0.1742, 0.25, 0.6002], ["Ca", "2e", 0.4664, 0.25, 0.3814], ["Mg", "2e", 0.2433, 0.25, 0.9485], ["Mg", "2e", 0.6065, 0.25, 0.1297], ["Mg", "2e", 0.6499, 0.25, 0.8491], ["Zn", "2e", 0.8019, 0.25, 0.6311]], "relaxed_in": "r²SCAN", "starting_structure": "a calculated one from the Alexandria database"}, "values": {"filled_shells": {"Zn 3d": {"electrons_per_atom": 10.0, "centre_eV": -7.16, "lower_mark_eV": -7.2, "upper_mark_eV": -7.1}}, "states_at_the_fermi_level_per_eV_per_atom": 0.56, "mean_states_per_eV_per_atom_in_ranges_from_the_fermi_level": {"−1.5 to 0 eV": 0.54, "−0.3 to 0 eV": 0.57, "0 to 0.3 eV": 0.63, "0 to 1.5 eV": 0.74}, "shares_at_the_fermi_level_percent": {"Ca 3d": 48, "the rest": 52}, "states_at_the_fermi_level_per_eV_per_atom_of_its_element": {"Ca 3d": 0.62, "Zn 3d": 0.004}}, "ground_state": {"method": "r²SCAN", "program": "our DFT code", "energy_above_hull_meV_per_atom": 97, "magnetic_order": "none"}, "notes_on_the_results": {"notes": ["Within 1.5 eV of the Fermi level the density of states, per eV and atom and averaged over about 0.1 eV, is highest (0.91) at +0.90 eV. Within 1.5 eV of the Fermi level it is lowest (0.38) at −1.25 eV.", "The rest of the states lies in shells that aren't named, such as most elements' outer s, or in no orbital, as between the atoms. At the Fermi level it is so large that the named shells are a poor description. Most metals' empty p shells aren't projected on, so their neighbours' counts and shares take in part of that weight."]}, "run_times": {"this_property": ["Our DFT code, r²SCAN single point with density of states, 2 runs (14 atoms, 140 k-points, 819-point k-mesh for the density of states): 41 to 48 s each on 16 vCPUs (AMD EPYC).", "Of these, the runs added for the analysis of the shells (methods run: r²SCAN) used 11 vCPU-minutes.", "Of these, the runs added for the analysis of the Fermi level (methods run: r²SCAN) used 13 vCPU-minutes.", "A calculation may also rest on runs that weren't added for it."]}}